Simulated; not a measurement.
{"step": "CH3CCH* → CH2CCH* + H*", "face": "tetragonal MoSi₂(110)", "about": "Part of a network of reactions for the thermal atomic layer deposition of MoSi2 on itself. The slab was cut from the crystal at rev-vdW-DF2's lattice (a = 3.215, c = 7.867 Å), and is 6.8 Å thick, with its lowest 50% of atoms held and Mo and Si outermost. In rev-vdW-DF2 its surface energy is 8% above that of the lowest face that was tried, (112), at chemical potentials midway between those of the film's equilibria with its two neighbouring solids. In rev-vdW-DF2's tests of this slab with Cl, CO and an adatom, a finer k-mesh than the energies' moved an energy of adsorption by up to 0.005 eV (0.2%), a wider cell (where the site was the same) by 0.007 eV (0.3%), and more held layers by 0.04 eV (2.1%), where the percentages are of those energies' mean size. The film is taken to be this form of the crystal, though it may grow in another, or be amorphous.", "method": "Plane-wave PAW DFT in our DFT code. rev-vdW-DF2 made the structures and vibrations, from starts that learned potentials proposed, and r²SCAN+rVV10, optB88-vdW and RPBE are single points on those structures. optB88-vdW is close kin to rev-vdW-DF2, so their agreement shows little, and RPBE has no dispersion, so it binds large fragments too weakly. A star marks what is adsorbed. Each fragment is alone in its cell on a clean face, where a film that grows is crowded and rough. Energies are electronic, with no zero-point energy unless they say so. The slab is Mo28Si56, with its lowest 42 atoms held, in a cell of 1.25 nm² by 22.5 Å, with a dipole correction. Its k-mesh is 2×2 shifted for structures and 3×3 for energies, which are extrapolated from a Gaussian smearing of 0.2 eV. Each energy had a search for lower electronic states. rev-vdW-DF2's also tested for a magnet, and the other methods have spin only where it found one. Wavenumbers are with the slab held still, so by the reduced mass the stretch of a bond to one of its atoms is too low, by up to about half where that atom is much the lighter. Reactants and products are each at their lowest found, and apart, from runs that aren't among those timed here. Free molecules and solids were relaxed in rev-vdW-DF2 too, in cells and meshes of their own, and each method has one cutoff for them and the slab. Atoms count as bonded within 1.22 times the sum of their covalent radii plus 0.1 Å, and hollows of different stacking aren't told apart.", "search": "The learned potential PET-MAD began 18 scans and 40 guesses with the bonds half made, and refined the lowest, which it also tried at 24 other places. Another learned potential climbed from 32 copies of the lowest tops. DFT tried 4 of the lowest paths, and a lower one may exist. Moves between sites and conformers are taken to be faster than the step. One calculator jumped between all these structures, which is the likely cause of any warning on its trajectory's energy.", "known_errors": ["Against 15 barriers of small molecules on Ru, Rh, Ir and NiAl, derived from measurements (three are those of functionals that match molecular beams, one of them RPBE), the mean absolute error was 0.41 eV (46% of the mean size) in rev-vdW-DF2, 0.50 (55%) in r²SCAN+rVV10, 0.35 (39%) in optB88-vdW and 0.16 (18%) in RPBE. On average rev-vdW-DF2 put the 7 from the gas 0.56 eV (77%) too low, the 5 splittings on the surface 0.29 eV (31%) too low and the 3 recombinations 0.28 eV (22%) too high. In rev-vdW-DF2, 29 differences between them of over 0.2 eV (0.87 on average) were 58% off, and 86% had the right sign. So rev-vdW-DF2 missed our pass mark (0.2 eV and 25%, with differences under 50% off and 85% right in sign). RPBE met it. Trends between faces are barely tested. No measured case had a halogen, a precursor or a large ligand, or was on Mo or a silicide.", "A random 162 steps were searched again on PET-MAD alone, about three times as hard and from another seed. In rev-vdW-DF2 its top was over 0.1 eV lower (about 14% of a typical barrier) in 24, and that much higher in 11. Only 10 of the lower ones were converged saddles that lead to the products, and those were at most 0.5 eV lower.", "As a test of the program alone, VASP made r²SCAN+rVV10 single points on the same structures for 1099 steps of smaller fragments without spin. Its barriers differed from our DFT code's by a mean 0.004 eV (0.6% of their mean size), and by at most 0.03."], "outcome": "The top is a saddle that was converged on DFT's forces, with a negative curvature along its mode. DFT relaxations from its two sides gave the structures before and after it. Those could stop at 0.05 eV/Å, so either may be a shelf and no true minimum.", "top_above_the_reactants_eV": {"rev-vdW-DF2": 0.93, "r²SCAN+rVV10": 1.01, "optB88-vdW": 1.01, "RPBE": 1.12, "range": "0.19 eV, 19% of their mean size (0.08 eV without RPBE)"}, "top_above_the_free_molecule_eV": {"rev-vdW-DF2": -2.03, "r²SCAN+rVV10": -2.14, "optB88-vdW": -1.88, "RPBE": -0.93, "range": "1.21 eV, 69% of their mean size (0.26 eV without RPBE)", "signs": "agree"}, "reaction_energy_eV": {"rev-vdW-DF2": 0.54, "r²SCAN+rVV10": 0.61, "optB88-vdW": 0.56, "RPBE": 0.74, "range": "0.20 eV, 33% of their mean size (0.07 eV without RPBE)", "signs": "agree"}, "rates": {"about": "By transition-state theory, at kT/h over the highest in free energy of the top and the two sides, with no tunnelling, diffusion or count of equivalent paths. Where two fragments meet, a constant is per site, and is to be multiplied by both coverages. The adsorbate's atoms vibrate harmonically on a rigid slab, with imaginary modes and those under 50 cm⁻¹ raised to that, which understates the entropy of what is loosely bound.", "°C": [200, 300, 400], "forward": {"rev-vdW-DF2_zero_point_change_to_the_top_eV": -0.17, "rev-vdW-DF2_prefactor_over_the_top_at_300_°C_per_s": "4.8e+12", "log10_rate_constant_per_s": {"rev-vdW-DF2": [4.5, 6.0, 7.0], "r²SCAN+rVV10": [3.7, 5.3, 6.4], "optB88-vdW": [3.7, 5.3, 6.4], "RPBE": [2.5, 4.4, 5.6], "range": [2.0, 1.6, 1.4], "range_without_RPBE": [0.8, 0.7, 0.6]}}, "backward": {"rev-vdW-DF2_zero_point_change_to_the_top_eV": -0.02, "rev-vdW-DF2_prefactor_over_the_top_at_300_°C_per_s": "6.1e+12", "log10_rate_constant_per_s": {"rev-vdW-DF2": [8.7, 9.5, 10.0], "r²SCAN+rVV10": [8.7, 9.4, 9.9], "optB88-vdW": [8.2, 9.0, 9.6], "RPBE": [9.0, 9.6, 10.1], "range": [0.8, 0.6, 0.5], "range_without_RPBE": [0.5, 0.5, 0.4]}}, "from_the_gas": {"about": "Of an ideal gas that is trapped at every collision, and then either leaves or takes this step, on 15 sites a nm².", "collisions_per_site_and_s_at_10_Pa": [13000.0, 12000.0, 11000.0], "log10_chance_per_collision": {"rev-vdW-DF2": [0.0, 0.0, 0.0], "r²SCAN+rVV10": [0.0, 0.0, 0.0], "optB88-vdW": [0.0, 0.0, 0.0], "RPBE": [0.0, 0.0, 0.0], "range": [0.0, 0.0, 0.0], "range_without_RPBE": [0.0, 0.0, 0.0]}}}, "in_rev-vdW-DF2": {"apart": {"CH3CCH*": "C to 1 Mo and 1 Si (×2)", "CH2CCH*": "C to 1 Mo and 1 Si (×2); C to 1 Mo", "H*": "H to 1 Mo"}, "along_the_path": {"before": {"eV_against_the_top_on_the_structures_mesh": -0.48, "parting_C4–H7_Å": 1.1, "bonded": "C to 1 Mo and 2 Si (×2)"}, "top": {"eV_against_the_top_on_the_structures_mesh": 0.0, "parting_C4–H7_Å": 1.67, "bonded": "C to 1 Mo and 1 Si (×2); C to 1 Mo; H to 1 Mo"}, "after": {"eV_against_the_top_on_the_structures_mesh": -0.18, "parting_C4–H7_Å": 2.44, "bonded": "C to 1 Mo and 1 Si (×2); C to 1 Mo; H to 1 Mo and 1 Si"}}, "at_the_top": {"bonds_to_the_slab_Å": {"C1–Si(s)": [1.88], "C1–Mo(s)": [2.28], "C3–Si(s)": [1.86], "C3–Mo(s)": [2.42], "C4–Mo(s)": [2.44], "H7–Mo(s)": [1.77]}, "own_bonds_Å": {"C1–H2": 1.1, "C1–C3": 1.48, "C3–C4": 1.42, "C4–H5": 1.1, "C4–H6": 1.09}, "bader_charge_e": -1.9, "bader_charges_e": {"C1": -0.95, "H2": 0.03, "C3": -0.81, "C4": -0.11, "H5": 0.04, "H6": 0.04, "H7": -0.16}, "work_function_eV": {"clean": 4.45, "with_it": 4.28}, "d_band_centre_of_the_bonded_atoms_when_clean_eV": -0.11, "largest_move_of_a_slab_atom_Å": 0.23, "wavenumbers_cm-1": "720i 188 232 317 358 388 471 516 600 653 830 919 1024 1036 1133 1292 1422 1723 2968 2985 3059", "structure_Å": "C1 0.00 0.00 1.48; H2 -0.48 0.36 2.40; C3 0.75 -1.28 1.50; C4 0.53 -2.43 2.30; H5 -0.20 -2.34 3.12; H6 1.38 -3.07 2.53; H7 -0.40 -3.64 1.62; Si(s) -1.08 -0.47 0.01; Mo(s) 0.77 1.52 -0.03; Si(s) 1.84 -0.98 0.03; Mo(s) -0.06 -2.99 0.00"}}, "notes": ["No barrier was sought between the gas and its adsorbed state."], "run_times": ["a search for a fragment's poses with the learned potential PET-MAD (91 atoms): 440 s on 16 vCPUs (Intel Xeon).", "a search for a step's saddles with the learned potential PET-MAD (91 atoms): 715 s on 16 vCPUs (Intel Xeon).", "rev-vdW-DF2 search for a saddle and its ends in our DFT code, with the learned potential PET-MAD choosing the steps, 2 runs (91 atoms): 329 to 1,081 s each on 16 vCPUs (AMD EPYC, Intel Xeon).", "rev-vdW-DF2 relaxation of a slab in our DFT code (84 atoms): 23 s on 16 vCPUs (AMD EPYC).", "rev-vdW-DF2 single point on a slab in our DFT code, with a search for lower electronic states, 3 runs (84 to 91 atoms): 35 to 332 s each on 16 vCPUs (AMD EPYC, Intel Xeon).", "r²SCAN+rVV10 single point on a slab in our DFT code, with a search for lower electronic states, 2 runs (84 to 91 atoms): 121 to 251 s each on 16 vCPUs (AMD EPYC, Intel Xeon).", "optB88-vdW single point on a slab in our DFT code, with a search for lower electronic states, 2 runs (84 to 91 atoms): 54 to 63 s each on 16 vCPUs (AMD EPYC, Intel Xeon).", "RPBE single point on a slab in our DFT code, with a search for lower electronic states, 2 runs (84 to 91 atoms): 36 to 101 s each on 16 vCPUs (Intel Xeon).", "searches for saddles and their ends with a learned potential, and not DFT (91 atoms): 18 s on one shared H100.", "rev-vdW-DF2 force constants of an adsorbate by finite differences in our DFT code, 2 runs (91 atoms): 307 to 413 s each on 16 vCPUs (AMD EPYC)."]}